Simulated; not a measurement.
{"formula": "NaAlSiO4", "space_group": "P2_13", "property": "band gap", "method": {"name": "HSE06, without phonons or spin–orbit coupling, but for the values that name the coupling", "program": "dft"}, "notes": ["HSE06's band edges were sought on its k-mesh, at points where the ground state's bands lie at or near their edges, and where its own levels pointed to a narrower gap. So a place that symmetry doesn't fix is usually taken from those bands, and is only rough.", "Coordinates of k are in the reciprocal axes of the conventional cell.", "The remaining notes are on the crystal's structure and ground state.", "A real form can lie above another if it is made at high pressure or temperature. DFT can also misrank two forms, as r²SCAN puts rutile above anatase, and hcp Co above bcc."], "caution": "The crystal's structure or ground state is in some doubt; see the notes after the results.", "values": {"band_gap_eV": 6.31, "gap_type": "indirect", "valence_top_at": "near k = (0.46, 0.46, 0.46)", "conduction_bottom_at": "Γ", "least_direct_gap_eV": 6.36, "least_direct_gap_at": "Γ", "band_gap_with_spin_orbit_eV": 6.31}, "structure": {"cell": {"a": 7.335}, "sites": [["Na", "4a", 0.2732, 0.2732, 0.2732], ["Al", "4a", 0.7843, 0.7843, 0.7843], ["Si", "4a", 0.5226, 0.5226, 0.5226], ["O", "4a", 0.6486, 0.6486, 0.6486], ["O", "12b", 0.0277, 0.372, 0.8343]], "relaxed_in": "r²SCAN", "starting_structure": "a calculated one from the Materials Project"}, "ground_state": {"method": "r²SCAN", "program": "dft", "energy_above_hull_meV_per_atom": 18, "band_gap_eV": 5.18, "magnetic_order": "none"}, "notes_on_the_results": {"notes": ["Spin–orbit coupling doesn't change the gap in r²SCAN on this structure, and so is taken not to change HSE06's.", "The remaining notes are on the crystal's structure and ground state.", "The crystal lies 18 meV per atom above another structure of this formula, a measured one (COD 2100988) in space group Pca2_1."], "on_the_method": {"known_error": "In our tests on 19 crystals other than halides to which it gave over 6 eV, HSE06 missed the measured gap, mostly an edge of absorption, by 0.65 eV on average, and was usually too narrow."}}, "run_times": {"this_property": ["HSE06 single point with band energies (28 atoms, 3×3×3 k-mesh, bands at 4 k-points): 57 s on 16 vCPUs (AMD EPYC).", "r²SCAN+SOC single point with band energies (28 atoms, 3×3×3 k-mesh, with a search for the band edges over many further k-points): 69 s on 16 vCPUs (AMD EPYC).", "Together these used 34 vCPU-minutes.", "Of these, the runs added for a study of the band edges with spin–orbit coupling (methods run: r²SCAN+SOC) used 18 vCPU-minutes.", "A calculation may also rest on runs that weren't added for it."]}}